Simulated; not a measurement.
{"property": "how strain changes a hop's barrier", "host": "bixbyite Y2O3", "formula": "Y2O3", "defect": "an interstitial Ga", "symbol": "Ga_i", "method": "Plane-wave PAW DFT, in a supercell of 160 sites with one k-point away from Γ, Gaussian smearing of 0.01 eV and no symmetry, at 0 K and without vibrations, dispersion or spin–orbit coupling. The starts are the lowest form and the highest saddle of the lowest path for long-range travel that a search with elastic bands had found in r²SCAN, without strain and with an older build. r²SCAN relaxed the atoms to 0.005 eV/Å without strain, and to 0.01 at each strain of the series. The saddle, to twice those forces, came from a minimum-mode search that tested its curvature and order once but not its ends, and was mostly followed by relaxations across that mode and our own Newton steps along it. HSE06 and PBEsol each moved the atoms again, without strain. Each method has its own lattice and elastic constants, and its cutoff's middle is 570 eV in r²SCAN, 510 eV in HSE06 and 510 eV in PBEsol. Each relaxed cell was searched for lower electronic states. A strained one starts from the unstrained structure and magnetic order, so another form may come lower under strain. Dipoles come from the stress less the perfect supercell's, averaged over the defect's own symmetry. Charged formation energies have Kumagai and Oba's correction, with r²SCAN's static permittivity and its slope in the strain. Their dipoles take the band edge's own slope, in place of the program's estimated offset. A barrier is a plain difference of energies.", "known_error": "This kind missed its check against measurements. The main methods missed five measured migration volumes, all small, by 93% of their mean size on average. Only one was in a host with a gap, germanium, where r²SCAN has the right sign but over twice the size. No saddle's anisotropy was checked. A migration volume can depend on the supercell's size, mostly in oxides and Ge. In r²SCAN a larger supercell changed 13 of 77 migration volumes by over 10% and 0.5 Å³, with a median of 19% among those. Ten of them were among the 32 in oxides, and two among the five in Ge.", "definitions": "Strain and stress are positive in tension. The conventional cell's a lies along x and its b in the plane of x and y, and tensors are listed as xx, yy, zz, yz, xz and xy. The elastic dipole is minus the formation energy's slope in the strain, with the atoms' chemical potentials fixed. The relaxation volume is that energy's slope in the pressure, where 1 Å³ is 6.24 meV/GPa. It's the crystal's change of volume at a fixed number of sites. An atom's listed neighbours are only its nearest, and may leave out bonds that are over about a tenth longer. A charged defect's values depend on where its electrons go, and have the Fermi level tied to the valence band's top unless they name the conduction band. Where a strain splits either edge, dipoles and slopes take its mean. The barrier is the saddle's energy over the lowest form's, which needn't lie beside it, and leaves out the defect's formation. The migration dipole is the saddle's less the mean over the lowest form's orientations, and a positive migration volume means that pressure raises the barrier. Under biaxial strain the crystal is a film on the named plane with a free face, and under uniaxial stress a bar along the named direction with free sides, both by linear elasticity. Slopes are for the printed orientation under each equivalent plane or direction. The series takes at each sign the one that lowers the energy most, as if the defect could turn, and does so for the form and the saddle separately, so it gives the easiest copy of this hop, which needn't be enough for long-range travel. The barrier's slopes hold only while a strain splits the lowest form's orientations by less than kT.", "notes": ["Another saddle on the path lay within 0.15 eV of this one, and could become the highest under strain.", "This charge needn't be the stable one at a given Fermi level."], "host_crystal": {"space_group": "Ia-3", "a_b_c_Å": {"r²SCAN": [10.609, 10.609, 10.609], "HSE06": [10.587, 10.587, 10.587], "PBEsol": [10.544, 10.544, 10.544]}, "volume_per_atom_Å3": {"r²SCAN": 14.93, "HSE06": 14.83, "PBEsol": 14.65}, "bulk_modulus_GPa": {"r²SCAN": 149, "HSE06": 149, "PBEsol": 149}, "elastic_constants_in_r²SCAN_GPa": {"C11": 223, "C12": 112, "C44": 75}, "band_gap_eV": {"r²SCAN": 4.67, "HSE06": 5.69, "PBEsol": 4.12}, "gap_under_pressure_meV_per_GPa": {"r²SCAN": 27.2, "HSE06": 28.9, "PBEsol": 25.6}}, "lowest_form": {"charge": 1, "net_spin_μB": 0, "structure_in_r²SCAN": {"point_group_within_0.1_Å": "3", "in_words": "One Ga lies between the sites, with 3 O at 2.00 Å and 4 Y at 2.67 to 2.74 Å. One Y has 3 O at 2.18 Å, 3 O at 2.45 Å and 1 Ga at 2.67 Å, and lies 0.83 Å from a site of Y, which in the perfect crystal has 6 neighbours at a mean 2.28 Å. The host's other largest moves are O by 0.33 Å, O by 0.33 Å and O by 0.33 Å.", "nearest_atoms_Å": ["Y -0.77 -0.77 0.77", "Ga 0.77 0.77 -0.77", "O 0.89 0.97 1.21", "O -1.21 0.89 -0.97", "O 0.97 -1.21 -0.89", "O -1.93 0.76 1.80", "O 0.76 -1.80 1.93", "O -1.80 -1.93 -0.76", "Y 2.38 -0.21 -2.76", "Y -0.21 2.76 -2.38", "Y 2.76 2.38 0.21"]}, "Bader_charges_and_volumes_in_r²SCAN": "Ga +0.69 e and 13.8 Å³; Y +2.15 e and 13.0 Å³; the perfect host's O -1.47 e and 16.2 Å³; the perfect host's Y +2.21 e and 12.9 Å³", "elastic_dipole_eV": {"r²SCAN": [9.9, 9.9, 9.9, -3.8, -3.8, 3.8], "HSE06": [10.3, 10.3, 10.3, -4.1, -4.1, 4.1], "PBEsol": [9.9, 9.9, 9.9, -3.5, -3.5, 3.5]}, "relaxation_volume_Å3": {"r²SCAN": 10.7, "HSE06": 11.1, "PBEsol": 10.7}, "relaxation_volume_with_the_Fermi_level_at_the_conduction_band_Å3": {"r²SCAN": 15.0, "HSE06": 15.7, "PBEsol": 14.8}}, "saddle": {"charge": 1, "net_spin_μB": 0, "structure_in_r²SCAN": {"point_group_within_0.1_Å": "2", "in_words": "One Ga lies between the sites, with 2 O at 1.88 Å. The host's other largest moves are Y by 0.33 Å.", "nearest_atoms_Å": ["Ga 0.00 0.00 0.00", "O 1.13 1.09 -1.02", "O 1.13 -1.09 1.03", "Y 2.89 0.00 0.00"]}, "Bader_charges_and_volumes_in_r²SCAN": "Ga +0.62 e and 14.2 Å³", "elastic_dipole_eV": {"r²SCAN": [18.6, 12.8, 14.3, 0.5, 0.0, 0.0], "HSE06": [18.9, 13.0, 14.5, 0.6, 0.0, 0.0], "PBEsol": [17.8, 12.5, 13.9, 0.3, 0.0, 0.0]}, "relaxation_volume_Å3": {"r²SCAN": 16.4, "HSE06": 16.7, "PBEsol": 15.9}, "relaxation_volume_with_the_Fermi_level_at_the_conduction_band_Å3": {"r²SCAN": 20.7, "HSE06": 21.3, "PBEsol": 20.0}}, "hop": {"largest_moves_between_its_ends": "O by (0.0, -0.5, -0.6) Å and O by (0.0, -0.5, -0.6) Å", "barrier_eV": {"r²SCAN": 0.53, "HSE06": 0.54, "PBEsol": 0.46}, "migration_dipole_eV": {"r²SCAN": [8.7, 2.8, 4.3, 0.5, 0.0, 0.0], "HSE06": [8.6, 2.7, 4.2, 0.6, 0.0, 0.0], "PBEsol": [7.9, 2.6, 4.0, 0.3, 0.0, 0.0]}, "migration_volume_Å3": {"r²SCAN": 5.7, "HSE06": 5.6, "PBEsol": 5.2}, "slopes_of_the_barrier": {"meV_per_%_of_biaxial_strain": {"(0 0 1)": {"r²SCAN": -71, "HSE06": -72, "PBEsol": -64}, "(0 1 0)": {"r²SCAN": -101, "HSE06": -102, "PBEsol": -92}, "(1 0 0)": {"r²SCAN": 15, "HSE06": 15, "PBEsol": 14}}, "meV_per_%_of_strain_under_uniaxial_stress": {"[1 1 0], [1 -1 0]": {"r²SCAN": -29, "HSE06": -29, "PBEsol": -26}, "[1 0 -1], [1 0 1]": {"r²SCAN": -41, "HSE06": -41, "PBEsol": -37}, "[0 1 -1]": {"r²SCAN": 13, "HSE06": 14, "PBEsol": 9}, "[0 1 1]": {"r²SCAN": 0, "HSE06": -2, "PBEsol": 2}}}, "classical_rates_with_an_assumed_prefactor_of_1e13_per_s": {"at_400_°C": {"log10_of_hops_per_s": {"r²SCAN": 9.0, "HSE06": 9.0, "PBEsol": 9.5}, "factor_at_1_GPa_of_pressure": {"r²SCAN": 0.54, "HSE06": 0.55, "PBEsol": 0.57}, "range_of_the_methods_in_decades": 0.5}}}, "agreement_of_the_methods": "Each of the defect's volumes and slopes has 3 methods. Of the 11 that aren't close to zero, they agree on every sign, and their range is a median 8% of the largest size.", "series_in_r²SCAN": {"hydrostatic_pressure": {"volume_change_%": [-1.5, 0.0, 1.5], "pressure_GPa": [2.31, 0.0, -2.16], "lowest_form": {"mean_distance_from_Ga_to_its_3_nearest_O_Å": [1.987, 1.997, 2.006]}, "saddle": {"mean_distance_from_Ga_to_its_2_nearest_O_Å": [1.871, 1.875, 1.878]}, "barrier_eV": [0.615, 0.533, 0.456]}, "biaxial_strain_on_(0 0 1)_unless_another_is_named": {"strain_%": [-2.0, -1.0, 0.0, 1.0, 2.0], "stress_GPa": [-4.7, -2.29, 0.0, 2.16, 4.2], "volume_change_per_unit_strain": 0.99, "lowest_form": {"mean_distance_from_Ga_to_its_3_nearest_O_Å": [1.984, 1.991, 1.997, 2.003, 2.008]}, "saddle": {"plane": ["(1 0 0)", "(1 0 0)", null, "(0 1 0)", "(0 1 0)"], "mean_distance_from_Ga_to_its_2_nearest_O_Å": [1.858, 1.867, 1.875, 1.874, 1.875]}, "barrier_eV": [0.502, 0.517, 0.533, 0.428, 0.314]}, "uniaxial_stress_along_[1 1 0]_unless_another_is_named": {"strain_%": [-1.0, 0.0, 1.0], "stress_GPa": [-1.81, 0.0, 1.76], "volume_change_per_unit_strain": 0.4, "lowest_form": {"direction": ["[1 -1 0]", null, "[1 1 0]"], "mean_distance_from_Ga_to_its_3_nearest_O_Å": [1.992, 1.997, 1.997]}, "saddle": {"direction": ["[0 1 -1]", null, "[1 0 -1]"], "mean_distance_from_Ga_to_its_2_nearest_O_Å": [1.868, 1.875, 1.875]}, "barrier_eV": [0.57, 0.533, 0.537]}}, "run_times": ["r²SCAN relaxation and search for lower states of the perfect supercell, in the DFT code (160 atoms): 117 s on 16 vCPUs (AMD EPYC).", "r²SCAN relaxation and search for lower states, in the DFT code (161 atoms): 243 s on 16 vCPUs (AMD EPYC).", "r²SCAN relaxations and searches for lower states under strain of the perfect supercell, in the DFT code, 8 runs (160 atoms): 215 to 550 s each on 16 vCPUs (AMD EPYC).", "r²SCAN relaxations and searches for lower states under strain, in the DFT code (161 atoms): 2,436 s on 16 vCPUs (Intel Xeon).", "r²SCAN saddle search and search for lower states, in the DFT code (161 atoms): 710 s on 16 vCPUs (AMD EPYC).", "r²SCAN saddle searches and searches for lower states under strain, in the DFT code (161 atoms): 2,476 s on 16 vCPUs (AMD EPYC).", "HSE06 relaxation and search for lower states of the perfect supercell, in the DFT code (160 atoms): 39 s on one H200.", "HSE06 relaxation and search for lower states, in the DFT code (161 atoms): 64 s on one H100.", "HSE06 saddle search and search for lower states, in the DFT code (161 atoms): 46 s on one H100.", "PBEsol relaxation and search for lower states of the perfect supercell, in the DFT code (160 atoms): 136 s on 8 vCPUs (AMD EPYC).", "PBEsol relaxation and search for lower states, in the DFT code (161 atoms): 213 s on 8 vCPUs (Intel Xeon).", "PBEsol saddle search and search for lower states, in the DFT code (161 atoms): 272 s on 8 vCPUs (Intel Xeon)."]}